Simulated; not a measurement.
{"formula": "SrPuF5", "space_group": "C2/c", "property": "effective masses", "method": {"name": "r²SCAN without spin–orbit coupling or phonons, as the bare bands' conductivity masses, averaged over each edge's carriers at 300 K", "program": "The DFT code and BoltzTraP2 26.3.1"}, "notes": ["A carrier's mass is the harmonic mean over directions.", "The distance to the next band is the least at one k-point, among the states within 0.1 eV of the edge.", "The moments are held in their order, which a real crystal may have lost at 300 K. Another order, even of nearly the same energy, can halve or double a heavy mass.", "Values are capped at 50 mₑ. A heavier mass is only rough, and the interpolation's noise can make it far too light.", "In reality an actinide's 5f bands are much changed by spin–orbit coupling and by correlation, which are left out, so the figures for any edge that is made of them are only a rough guide.", "Coordinates of k are in the reciprocal axes of the conventional cell.", "The remaining notes are on the crystal's structure and ground state.", "A partly filled 5f shell has several states in r²SCAN, and a calculation can end in one that is up to 0.1 eV per atom above the lowest, with another gap and another ranking of the magnetic orders.", "r²SCAN puts the filled 5f levels of plutonium too high and the empty ones too low, so the real gap may be much wider than r²SCAN's, as it was by 1.5 to 2 eV in our tests of three dioxides.", "r²SCAN can choose the wrong magnetic order, or give one to a crystal that really has none."], "caution": "Some of these results are doubtful; see the notes after them.", "structure": {"cell": {"a": 4.361, "b": 16.128, "c": 5.84, "beta": 92.18}, "sites": [["Sr", "4e", 0, 0.1807, 0.25], ["Pu", "4e", 0, 0.423, 0.25], ["F", "4e", 0, 0.8672, 0.25], ["F", "8f", 0.0101, 0.3074, 0.9957], ["F", "8f", 0.2428, 0.4566, 0.609]], "relaxed_in": "r²SCAN", "starting_structure": "a calculated one, made by putting other elements into a structure from the Materials Project or the Crystallography Open Database and relaxing it with the learned potential PET-OMat"}, "values": {"electron_mass_mₑ": 16, "electron_masses_by_direction_mₑ": {"along a": 5.5, "normal to the ab plane": "over 50", "along b": "over 50"}, "electron_density_of_states_mass_mₑ": 18, "effective_density_of_conduction_states_at_300_K_per_cm3": 2e+21, "conduction_bottom_at": "zone-boundary point k = (0, 1, 0)", "distance_to_the_next_conduction_band_of_its_spin_eV": 0.14, "hole_mass_mₑ": 37, "hole_masses_by_direction_mₑ": {"along a": 13, "normal to the ab plane": "over 50", "along b": "over 50"}, "hole_density_of_states_mass_mₑ": 21, "effective_density_of_valence_states_at_300_K_per_cm3": 2.4e+21, "valence_top_at": "zone-boundary point k = (0, 1, 0.5)", "distance_to_the_next_valence_band_of_its_spin_eV": 0.4}, "ground_state": {"method": "r²SCAN", "program": "dft", "energy_above_hull_meV_per_atom": 61, "magnetic_order": "antiferromagnetic"}, "notes_on_the_results": {"notes": ["The conduction band comes within 0.02 eV of its bottom at the zone-boundary point k = (0, 1, 0.5) too.", "Electrons, whose edge lies at the zone-boundary point k = (0, 1, 0): 5.51 mₑ along a, 1700 normal to the ab plane and 25000 along b, with a harmonic mean of 16.5. Their band comes within 0.02 eV of that edge at the zone-boundary point k = (0, 1, 0.5), where the gap counts as direct. Their density-of-states mass, with all bands and valleys, is 18.2 mₑ. At the edge's own wavevector, the next band of its spin lies 0.25 eV higher. Among the states within 0.1 eV of the edge, that vertical distance falls to about 0.14 eV.", "Holes, whose edge lies at the zone-boundary point k = (0, 1, 0.5): 13.4 mₑ along a, 140 normal to the ab plane and 9100 along b, with a harmonic mean of 36.6. Their density-of-states mass, with all bands and valleys, is 21.1 mₑ. At the edge's own wavevector, the next band of its spin lies 0.47 eV lower. Among the states within 0.1 eV of the edge, that vertical distance falls to about 0.40 eV.", "The gap of these bands, 0.64 eV, is well under HSE06's, 3.42, so their edges may be other states than the real ones, or have other shapes.", "The remaining notes are on the crystal's structure and ground state.", "The ground state's moments on plutonium are the spins alone, without the orbital moments that spin–orbit coupling brings. The real moments on plutonium, and their order, may be quite different, or they may vanish.", "Against the structure on which the magnetic orders were first compared, the lowest one's relaxation shifts atoms by up to 0.07 Å."], "on_the_method": {"known_error": "We have no test on magnets or on bands as narrow as its electrons' and holes', whose masses depend strongly on the functional, and whose real carriers often hop as small polarons."}}, "run_times": {"this_property": ["r²SCAN single point with band energies, 4 runs (14 atoms, 216 k-points, spin-polarised): from 2.6 min (bands at 92 k-points) to 4.9 min (bands at 320 k-points) on 16 vCPUs (Intel Xeon), summing to 15 min.", "BoltzTraP2, band interpolation and Boltzmann transport (14 atoms, 8 bands, 244 irreducible k-points): 5 s on 4 vCPUs (Intel Xeon).", "Together these used 4.0 vCPU-hours."]}}